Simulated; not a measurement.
{"formula": "Dy2OS2", "space_group": "P2_1/c", "property": "point defect", "of": {"defect": "interstitial O"}, "method": {"name": "HSE06 supercell at one k-point, with the atoms held where r²SCAN left them after a search in PBEsol, and corrected for its size", "program": "VASP 6.6.1, with our DFT code for the band gap and the permittivities, and pydefect 0.10.1 for the correction"}, "notes": ["Charges from +2 to −2 were calculated, in a supercell of 60 atoms whose images lie 9.7 Å apart. There, at one mean-value k-point, away from Γ, VASP relaxed 16 defect structures with PBEsol, and then, with r²SCAN, the best at each charge that the defect held. A relaxation stops, often at its first step in the second functional, once it is predicted to gain under 4 meV more in the first or 8 meV in the second, and that gain is counted. One that runs out of steps may have up to 50 meV left. The size correction (after Kumagai and Oba) uses a static permittivity of 15.8 to 16.8 by axis.", "Only its likeliest places were calculated, so a lower one may have been missed. Only the nearest neighbours are listed, so longer bonds may be left out.", "The remaining notes are on the crystal's structure and ground state.", "Dy is calculated as trivalent, with its 4f electrons held in the core, so their moment and levels are left out. Its PAW file is pslibrary's, regenerated with an added f projector that was set by agreement with VASP.", "The gap in r²SCAN is usually too narrow, but the 4f levels that are left out, above all Pr's and Tb's, can really lie inside a wide gap, and make the real one narrower still."], "caution": "Some of these results are doubtful; see the notes after them.", "structure": {"cell": {"a": 8.256, "b": 6.879, "c": 6.849, "beta": 99.44}, "sites": [["Dy", "4e", 0.0763, 0.1434, 0.3218], ["Dy", "4e", 0.3613, 0.5539, 0.2497], ["O", "4e", 0.1166, 0.0871, 0.6498], ["S", "4e", 0.1801, 0.6344, 0.5754], ["S", "4e", 0.4236, 0.2229, 0.4697]], "relaxed_in": "r²SCAN", "starting_structure": "a measured one from the Crystallography Open Database"}, "values": {"host_band_gap_eV": 3.54, "stable_charges": [2, 0, -2], "transition_levels": [{"charges": "+2/0", "above_valence_band_eV": 0.51, "below_conduction_band_eV": 3.03}, {"charges": "0/-2", "above_valence_band_eV": 1.77, "below_conduction_band_eV": 1.77}]}, "ground_state": {"method": "r²SCAN", "program": "our DFT code", "energy_above_hull_meV_per_atom": 9, "magnetic_order_without_4f_moments": "none"}, "notes_on_the_results": {"notes": ["VASP then ran HSE06 on six of the defect's structures and on the perfect cell, with the atoms held. Those are the states that were stable in r²SCAN or might become so, and the hybrid hasn't tested any other charge. The valence-band top is the perfect cell's highest level, moved by r²SCAN's step from its k-point to the true top, and the gap of 3.5 eV is HSE06's by our DFT code. The 4f electrons of Dy are held in the core, so any band edge, level or trapping that they would bring is left out.", "As the Fermi level rises through the gap, the defect's charge goes from +2 to 0, then −2. (+2/0) lies 0.51 eV above the valence-band top and 3.03 eV below the conduction-band bottom. It takes more than one electron at once (negative U), and there the charge +1 lies 0.30 eV higher. (0/−2) lies 1.77 eV above the valence-band top and 1.77 eV below the conduction-band bottom. It takes more than one electron at once (negative U), and there the charge −1 lies 0.71 eV higher.", "Counting from the valence-band top, the study from r²SCAN's energies, in the same gap, has (+2/0) at 0.45 eV; (0/−2) at 1.70 eV.", "At a charge of −2, it has 3 Dy at 2.13 to 2.23 Å. At a charge of 0, it has 1 S at 1.73 Å, and one S atom has moved 1.0 Å away from it. At a charge of +2, it has 1 S at 1.69 Å, and 2 S atoms have moved 0.6 to 0.7 Å off their sites.", "At a charge of +1, HSE06 leaves a force of 1.2 eV/Å, net of any in the perfect cell, on an atom of a localised state that misses being stable by 0.30 eV, so that state might gain up to some tenths of an eV by relaxing.", "HSE06 often makes so wide a gap too narrow, by a few tenths of an eV or, in the widest, by over 2 eV, so levels may lie further from one edge or both than is given, and one just inside the true gap may be missed."], "on_the_method": {"known_error": "This sort of defect wasn't checked systematically, but donors' levels deeper than 0.1 eV were 0.3 eV from measured ones on average, and anion vacancies' 0.5 eV."}}, "run_times": {"this_property": ["Our DFT code, r²SCAN single point (20 atoms, 30 k-points): 12 s on 4 vCPUs (AMD EPYC).", "Our DFT code, HSE06 single point with band energies (20 atoms, 30 k-points, bands at 1 k-point): 2.5 min on 16 vCPUs (AMD EPYC).", "Our DFT code, r²SCAN single point with band energies (20 atoms, 54 k-points, bands at 4 k-points): 19 s on 4 vCPUs (AMD EPYC).", "Our DFT code, r²SCAN DFPT Γ-point phonons, permittivity and Born charges with their ground state (20 atoms, 30 k-points, 288-point k-mesh for the field's response in a reduced basis): 11 min on 16 vCPUs (AMD EPYC).", "pydefect, finite-size charge corrections, 25 runs: 1 to 6 s each on 4 vCPUs, summing to 66 s.", "Its runs, timed or not, include those on the perfect crystal, and the semilocal search for the defect's structures."]}}